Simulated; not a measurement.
{"formula": "ZnSnP2", "space_group": "I-42d", "property": "vacancy", "of": {"defect": "Zn vacancy", "charge": 0}, "method": {"name": "r²SCAN supercell, relaxed in a fixed cell", "program": "dft", "known_error": "In 25 pure metals the vacancy's energy was 0.3 eV from the measured one on average and up to 1.1 eV off, and five vacancies other than O's in compounds with a gap were 0.2 to 1.1 eV too low; no alloy or metallic compound was checked, and of magnetic compounds only two oxides, whose O vacancies were 0.3 and 0.9 eV too high."}, "notes": ["It is in a supercell of 64 atoms that repeats every 11.3 Å.", "In the compound the chemical potential of Zn is at most its element's, and wherever it is lower, the vacancy costs less by as much.", "This functional tends to spread holes that may really be localised, with a distortion and a deep level, and no starting structure was made to localise a single one.", "Only the neutral defect was calculated, though in a crystal with a gap a charged one may cost less.", "The values leave out spin–orbit coupling.", "The remaining notes are on the crystal's structure and ground state.", "The gap in r²SCAN is typically 20 to 30% too narrow, by our tests."], "caution": "Some of these results are doubtful; see the notes after them.", "values": {"formation_energy_with_its_atom_put_in_its_element_eV": 3.29, "the_same_with_no_atom_moved_eV": 3.56, "element_as": "hcp Zn (space group P6_3/mmc)", "change_of_net_moment_muB": 0.0}, "structure": {"cell": {"a": 5.65, "c": 11.325}, "sites": [["Zn", "4a", 0, 0, 0], ["Sn", "4b", 0, 0, 0.5], ["P", "8d", 0.2283, 0.25, 0.125]], "relaxed_in": "r²SCAN", "starting_structure": "a calculated one from the Materials Project"}, "ground_state": {"method": "r²SCAN", "program": "dft", "energy_above_hull_meV_per_atom": 0, "magnetic_order": "none"}, "notes_on_the_results": {"notes": ["Relaxing moves the nearest atoms: 4 P by 0.17 Å inwards.", "The crystal's gap in r²SCAN is 1.25 eV, and the vacancy leaves 2.0 holes in the valence band or near it. Electrons or holes crowd the band of so small a cell, and an estimate of that, 0.18 eV, has been taken off the energy. Even so, the vacancy's energy can lie 0.5 eV from a lone one's.", "A learned potential (PET-OMat) gave DFT its first guess, and found no other low minimum by pushing the atoms around this vacancy. Two further starting structures for DFT had a new bond between two of the vacancy's anions. Those gave no clearly lower form. Also relaxed: the same site from a starting structure with bonded anions, 0.46 eV higher (its largest move is P's 1.19 Å and its shortest new contact is P–P at 2.35 Å)."]}, "run_times": {"this_property": ["The learned potential PET-OMat, relaxations of a supercell with a vacancy (63 atoms, 1 defect position): 47 s on 16 vCPUs (AMD EPYC).", "r²SCAN relaxation in a fixed cell, 4 runs (9 k-points): from 43 s (64 atoms, 4 steps) to 85 s (63 atoms, 7 steps) on 16 vCPUs (Intel Xeon), summing to 4.5 min.", "r²SCAN single point, 8 runs (63 atoms): from 18 s (9 k-points) to 2.1 min (9 k-points, spin-polarised) on 16 vCPUs (Intel Xeon), summing to 8.9 min.", "r²SCAN single point, 2 runs (8 atoms): 16 s (72 k-points) and 20 s (128 k-points) on 4 vCPUs (Intel Xeon).", "Together these used 3.8 vCPU-hours.", "Its runs, timed or not, include those on the perfect crystal, but not any shared ones behind its element's energy."]}}